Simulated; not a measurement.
{"formula": "RbCuIn2Br8", "space_group": "R-3", "property": "relaxed structure and formation energy", "method": {"name": "r²SCAN+rVV10", "program": "dft"}, "notes": ["A learned potential took the relaxation's first steps, and DFT finished it. No distortion of lower symmetry was looked for, except any that an order of spins or orbitals brings, so the crystal may be unstable against one.", "The hull is built from a list of measured and predicted phases of these elements, in the same method. Most of those were relaxed by a learned potential and then loosely by DFT, which in a few left the potential's cell as it was.", "In our tests the cohesive energies of 22 transition metals missed by 0.4 eV per atom on average, and a compound carries its elements' errors in proportion.", "A label such as Br1 counts that element's sites, in the structure's order.", "The formation energy is relative to bcc Rb, fcc Cu, fcc In and solid Br₂.", "Our list of phases has no other structure of this formula, so none was compared.", "r²SCAN binds monovalent Cu in halides too weakly against divalent Cu and the metal, by 0.3 to 0.5 eV for each Cu atom in our tests against measurement. So it makes the real CuCl, CuBr and CuI unstable, and halides with less Cu too stable.", "r²SCAN+rVV10 puts Cu's and Ag's filled d levels too high, so such a compound's gap is typically 1 to 2 eV too narrow, and can close."], "values": {"formation_energy_eV_per_atom": -1.021, "energy_above_hull_meV_per_atom": 58, "cohesive_energy_eV_per_atom": 2.86, "band_gap_eV": 1.28, "gap_is_direct": false, "least_direct_gap_eV": 1.3, "density_g_per_cm3": 4.54, "volume_Å3_per_atom": 31.04, "magnetic_order": "none", "dimensions_of_bonding": 3, "is_polar": false, "nearest_neighbours_Å": {"In–Br": 2.53, "Cu–Br": 2.65, "Rb–Br": 3.86}, "neighbours": {"Rb": "12 Br (6 at 3.86 and 6 at 3.89 Å) [RbBr₁₂ cuboctahedron]", "Cu": "6 Br at 2.65 Å [CuBr₆ octahedron]", "In": "4 Br at 2.53 Å [InBr₄ tetrahedron, angles 106 to 113°]", "Br1": "1 In at 2.53 Å and 3 Rb at 3.89 Å", "Br2": "1 In at 2.53 Å, 1 Cu at 2.65 Å (In–Br–Cu 119°) and 1 Rb at 3.86 Å"}, "lowest_mixture_of_other_formulas": [{"formula": "InBr3", "space_group": "C2/m", "share_of_atoms": 0.444, "formation_energy_eV_per_atom": -1.007, "structure_is_from": "the Materials Project"}, {"formula": "Rb3In2Br9", "space_group": "P6_3/mmc", "share_of_atoms": 0.389, "formation_energy_eV_per_atom": -1.471, "structure_is_from": "Alexandria"}, {"formula": "Cu3Br4", "space_group": "P-43m", "share_of_atoms": 0.146, "formation_energy_eV_per_atom": -0.405, "structure_is_from": "OQMD"}, {"formula": "Cu", "share_of_atoms": 0.021}], "energy_above_that_mixture_meV_per_atom": 58}, "structure": {"cell": {"a": 6.736, "c": 28.432}, "sites": [["Rb", "3a", 0, 0, 0], ["Cu", "3b", 0, 0, 0.5], ["In", "6c", 0, 0, 0.2447], ["Br", "6c", 0, 0, 0.3335], ["Br", "18f", -0.0015, 0.3612, 0.2205]], "relaxed_in": "r²SCAN+rVV10", "before_relaxation": {"source": "a calculated one from the Alexandria database", "space_group": "R-3", "cell": {"a": 6.958, "c": 30.381}, "sites": [["Rb", "3a", 0, 0, 0], ["Cu", "3b", 0, 0, 0.5], ["In", "6c", 0, 0, 0.242], ["Br", "6c", 0, 0, 0.3263], ["Br", "18f", 0.0128, 0.3608, 0.219]]}}, "notes_on_the_results": {"notes": ["Through its 6 Br, Cu shares corners with 6 In. Through its 4 Br, In shares corners with 3 Cu. That count leaves out Rb.", "No moments survive from a start with parallel spins.", "The band gap is indirect, from the zone-boundary point k = (0, 0, 1.5) to Γ. The least direct gap lies at Γ. Here k is in the reciprocal axes of the conventional cell."], "on_the_method": {"known_error": "On compounds with a large volume per atom in our tests, it missed measured formation enthalpies by 0.06 eV per atom and volumes by 1.7% on average. Its competing phases and elements may have used any of our builds. Put on one zero, their energies agreed within 0.13 meV per atom in nine of ten, but about one magnetic run in fifty ended in another state."}}, "run_times": {"relaxation_and_ground_state": ["The learned potential PET-MAD, first guess at the structure, which DFT may not use (12 atoms): 15 s on 4 vCPUs (AMD EPYC).", "r²SCAN+rVV10 single point (12 atoms, 32 k-points, spin-polarised): 17 s on 4 vCPUs (Intel Xeon).", "r²SCAN+rVV10 relaxation, 2 runs (12 atoms): 11 s (108 k-points, 2 steps) and 15 s (32 k-points, 6 steps) on 16 vCPUs (Intel Xeon).", "r²SCAN+rVV10 single point with band energies (12 atoms, 32 k-points, bands at 51 k-points): 9 s on 16 vCPUs (Intel Xeon).", "r²SCAN+rVV10 single point with band energies (12 atoms, 32 k-points, bands at 6 k-points): 9 s on 4 vCPUs (Intel Xeon).", "Together these used 12 vCPU-minutes."]}}